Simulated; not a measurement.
{"property": "capture of carriers at a defect's level", "host": "wurtzite AlN", "formula": "AlN", "space_group": "P6_3mc", "defect": "Zr on a site of Al next to a vacancy of N", "symbol": "Zr_Al–v_N", "level": "(-1/-2)", "series": ["Capture at the levels of Zr_Al–v_N in wurtzite AlN", "Capture at the (-1/-2) level of Zr_Al in wurtzite AlN, alone and with a neighbouring defect", "Capture at the (-1/-2) level of v_N in wurtzite AlN, alone and with a neighbouring defect"], "method": "Every value is calculated by DFT, and not measured, in our plane-wave PAW DFT code. Each is under its method's name: the screened hybrid HSE06; DD-r²SCAN, which is r²SCAN with a share of 1/ε∞ = 0.236 of unscreened exact exchange; the middle-range hybrid HISS; or plain r²SCAN, whose gap is too narrow. The cell has 160 sites, on r²SCAN's lattice, with one mean-value k-point and smooth cutoffs centred on 480 eV (HSE06 and HISS) and 510 eV (DD-r²SCAN and r²SCAN). Each charge's start came from a search of many sites, shapes and spins in r²SCAN and HSE06, on an earlier build. HSE06 relaxed those starts. To find two states that a downhill path joins, one charge's structure is then given the other charge and relaxed. Each method relaxed both states at those spins, and followed each along the line through the minima, with closed shells kept unpolarised. Lower electronic states were searched for at both minima's structures, and not at the other points. The points take a looser SCF tolerance than the default, which moved a test's energy by under 0.2 meV. Where the carrier leaves its orbital on the defect, the difference of the two curves is extended as a straight line. Levels have Kumagai and Oba's correction (Phys. Rev. B 89, 195205), and count from that method's own band edges. The ions beyond the cell are added, as a second vibration that a point charge displaces, to the relaxation energies, Huang–Rhys factors, light, barriers and cross-sections. Cross-sections follow Alkauskas, Yan and Van de Walle (Phys. Rev. B 90, 075202), on each method's anharmonic curves. All take HSE06's electron–phonon coupling with the bands within 26 meV of the edge, uncorrected for the cell's charge, and a point charge's Sommerfeld factor at HSE06's harmonic mean mass. That analysis is by our own code. There is no spin–orbit coupling, dispersion term, vibrational entropy or narrowing of the gap by vibrations.", "lab_check": {"result": "This kind missed most of the marks that were set before it was compared with measurements. Only its levels passed. The figures are HSE06's, mostly for Si, Ge and GaN, and no gate oxide or silicon nitride was checked.", "levels": "Passed in HSE06 and DD-r²SCAN, and missed in the other two. 55 of 57 were found, and missed by 0.13 eV on average (10% of the gap), and by up to 0.67. DD-r²SCAN's missed by 0.13, HISS's by 0.18 and r²SCAN's by 0.28. Differences within a host missed by 0.14 eV, which is 90% of their mean size, though those over 0.2 eV had the right sign in 93% of pairs. The only three in oxides (Ga₂O₃ and ZnO) were all about 0.4 eV too shallow (34 to 71% of their depth). HSE06's gaps of GaN and AlN are 8% too narrow, and the other hybrids' 5 to 16% too wide. Oxides' gaps may be further off.", "relaxation_energies": "Missed. 20 were too large by 0.17 eV on average (53% of the measured mean), as an offset and not a factor, and the other hybrids' were larger still. In GaN about 0.07 eV of that comes from how the measured ones are defined. Changes within a host were good to 28%, and those over 0.1 eV had the right sign in 96% of pairs. Ten phonon energies were 37% too low, largely as they leave out the ions beyond the cell.", "light": "Missed. All 16 energies were too low, by 0.45 eV on average (17%; DD-r²SCAN's missed by 12% and HISS's by 11%) and by up to 1.3 in ZnO, though changes over 0.2 eV within a host all had the right sign. Ten widths in GaN were within 11% on average, but their order was unreliable.", "cross_sections": "Missed badly. 30 of 44 got a value. The 16 that release under three times their relaxation energy were off by a median factor of 10, and by up to 10⁵. The other 14 were off by a median factor of about 6,000, and by up to 10¹⁰ or more, nearly all too low, as were all 7 at attractive centres.", "barriers": "Missed. The cross-sections' own had a value for only 11, which missed by 0.02 eV on average, or as much as their size. Of the 16 classical barriers on the curves, 8 were under 0.1 eV, and the rest were 0.12 to 2.3 eV. So a high barrier or a small cross-section here doesn't show that the real capture is slow."}, "known_error": "A random sample, of 69 levels of 25 defects, was repeated in HSE06 in a cell about twice as large, at one k-point. In gaps over 2 eV the levels moved by 0.3% of the gap on average, the relaxation energies by 1.5% of their mean and the barriers by 5% of theirs. In narrower gaps those were 1.3%, 7% and 27%, the last mostly in a few cases. Cross-sections typically moved under twofold, but at worst by over 10⁵ (in Ge). By the later, fuller set of those repeats, about one in nine distances between the minima, and one in seven Huang–Rhys factors, moved by 10% or more. Searching 26 crossings in all coordinates changed their barriers by about 20% of their mean, and lowered 5 by over 0.1 eV. In a small cell, VASP's HSE06 repeated 172 sums of the two relaxation energies to 0.3% of their mean in the wider gaps, and to 0.5% in the narrower. In one more it ended in another electronic state, and was 55% higher. A barrier that rests on an extended curve is rough. Searching 61 defects again, with three times the random moves, found a lower state at 7 of their 183 stable charges (4%).", "definitions": "Q is the mass-weighted distance along the straight line from the higher charge's minimum (x = 0) to the lower's (x = 1). A charge's relaxation energy is its energy at the other's structure above its own minimum. Its phonon energy is from the cell's curvature along Q about that minimum, and its Huang–Rhys factor counts the phonons in its relaxation. A barrier on the curves is the least classical energy at which the two states meet, with the carrier at its band's edge. Tunnelling or a crossing off the line can make a real activation energy far lower, and a repulsive centre's field adds to it. Marcus's is (released − λ)²/4λ, for the mean relaxation energy λ, where the two are within twofold. A capture is inverted if it releases more than the final charge's relaxation energy. Light's energies are vertical ones, between the level and that band's edge. They're given where they lie in the gap and both charges keep the carrier on the defect, and don't show that it glows. A width is at half height, for a Gaussian. It takes one vibration along the line for all those in the cell, and so is narrower than they would give wherever soft and stiff ones both take part. A cross-section is for direct capture by many phonons alone, into one final structure, and is the coefficient over √(3kT/m), with the density-of-states mass. It leaves out capture through excited or hydrogen-like states, other vibrations, Auger capture and light, so a real one can be far larger. The carrier is taken to be in its band, though many oxides trap holes by themselves. A host's atom between the sites, with an empty site beside it, has sometimes just swung aside by about 1 Å, with its bonds whole. A small v is a vacancy.", "band_gap_eV": {"HSE06": 5.59, "DD-r²SCAN": 6.65, "HISS": 6.62, "r²SCAN": 4.91}, "level_above_valence_band_eV": {"HSE06": 4.82, "DD-r²SCAN": 5.46, "HISS": 5.41, "r²SCAN": 4.34}, "distance_between_the_minima_u½Å": {"HSE06": 1.24, "DD-r²SCAN": 1.23, "HISS": 1.24, "r²SCAN": 1.23}, "longest_move_of_an_atom_Å": {"HSE06": 0.1, "DD-r²SCAN": 0.1, "HISS": 0.1, "r²SCAN": 0.1}, "part_of_each_relaxation_energy_from_ions_beyond_the_cell_eV": 0.2, "states": [{"charge": -1, "net_spin_μB": 1, "structure_in_HSE06": "One Zr lies 0.31 Å from a 4-fold site of Al, with 4 N at 2.12 to 2.86 Å. A 4-fold site of N is empty, 1.62 Å from the Zr.", "relaxation_energy_eV": {"HSE06": 0.65, "DD-r²SCAN": 0.68, "HISS": 0.7, "r²SCAN": 0.64}, "phonon_energy_meV": {"HSE06": 49, "DD-r²SCAN": 51, "HISS": 52, "r²SCAN": 49}, "Huang_Rhys_factor": {"HSE06": 11.0, "DD-r²SCAN": 11.0, "HISS": 11.0, "r²SCAN": 11.0}}, {"charge": -2, "net_spin_μB": 0, "structure_in_HSE06": "One Zr lies on a 4-fold site of Al, with 4 N at 2.16 to 2.89 Å and 3 Al at 2.70 to 2.78 Å. A 4-fold site of N is empty, 1.63 Å from the Zr.", "relaxation_energy_eV": {"HSE06": 0.64, "DD-r²SCAN": 0.67, "HISS": 0.68, "r²SCAN": 0.62}, "phonon_energy_meV": {"HSE06": 49, "DD-r²SCAN": 51, "HISS": 52, "r²SCAN": 49}, "Huang_Rhys_factor": {"HSE06": 11.0, "DD-r²SCAN": 11.0, "HISS": 11.0, "r²SCAN": 10.0}}], "electron_capture": {"reaction": "Zr_Al–v_N(-1) + e⁻ → Zr_Al–v_N(-2)", "centre": "repulsive", "energy_released_eV": {"HSE06": 0.78, "DD-r²SCAN": 1.19, "HISS": 1.2, "r²SCAN": 0.57}, "barrier_on_the_curves_eV": {"HSE06": 0.01, "r²SCAN": 0.0}, "Marcus's_barrier_eV": {"HSE06": 0.01, "DD-r²SCAN": 0.1, "HISS": 0.1, "r²SCAN": 0.0}, "emitted_light_eV": {"HSE06": 0.14, "DD-r²SCAN": 0.52, "HISS": 0.52}, "absorbed_light_that_frees_the_carrier_eV": {"HSE06": 1.43, "DD-r²SCAN": 1.87, "HISS": 1.9, "r²SCAN": 1.21}, "doubts_on_the_cross_section": "The coupling along the line is very weak, as it is where symmetry forbids it, so other vibrations, or a band just past the edge, may carry the capture.", "direct_multiphonon_cross_section_at_300_K_cm²": {"HSE06": 5.7e-20, "DD-r²SCAN": 8.8e-21, "HISS": 9.4e-21, "r²SCAN": 5.8e-20}, "its_range_among_the_hybrids_in_decades": 0.8, "in_HSE06": {"coupling_eV_per_u½Å": 0.002, "coupling_taken_at": "Zr_Al–v_N(-2)", "Sommerfeld_factor_at_300_K": 0.0077, "coefficient_at_300_K_cm³_per_s": 1.2e-12, "cross_section_cm²": {"150 K": 1.4e-20, "450 K": 1e-19}, "its_activation_energy_near_300_K_eV": 0.04}}, "hole_capture": {"reaction": "Zr_Al–v_N(-2) + h⁺ → Zr_Al–v_N(-1)", "centre": "attractive", "energy_released_eV": {"HSE06": 4.82, "DD-r²SCAN": 5.46, "HISS": 5.41, "r²SCAN": 4.34}, "barrier_rests_on_an_extended_curve_in": "HSE06, DD-r²SCAN, HISS and r²SCAN", "barrier_on_the_curves_eV": {"HSE06": "over 2.5", "DD-r²SCAN": "over 2.5", "HISS": "over 2.5", "r²SCAN": "over 2.5"}, "Marcus's_barrier_eV": {"HSE06": "over 2.5", "DD-r²SCAN": "over 2.5", "HISS": "over 2.5", "r²SCAN": "over 2.5"}, "emitted_light_eV": {"HSE06": 4.17, "DD-r²SCAN": 4.78, "HISS": 4.72, "r²SCAN": 3.7}, "its_width_at_0_K_eV": {"HSE06": 0.5, "DD-r²SCAN": 0.51, "HISS": 0.52, "r²SCAN": 0.5}, "absorbed_light_that_frees_the_carrier_eV": {"HSE06": 5.46, "DD-r²SCAN": 6.12, "HISS": 6.1}, "doubts_on_the_cross_section": "In HSE06 the capture releases over three times its relaxation energy, where one vibration gives far too little, and other routes usually take over. The coupling along the line is very weak, as it is where symmetry forbids it, so other vibrations, or a band just past the edge, may carry the capture. An attractive centre often captures much faster through its hydrogen-like states.", "direct_multiphonon_cross_section_at_300_K_cm²": {"HSE06": "under 1e-24", "DD-r²SCAN": "under 1e-24", "HISS": "under 1e-24", "r²SCAN": "under 1e-24"}, "in_HSE06": {"coupling_eV_per_u½Å": 0.0002, "coupling_taken_at": "Zr_Al–v_N(-1)", "Sommerfeld_factor_at_300_K": 32.0}}, "agreement_between_methods": {"the_level_lies": {"in the gap's upper half": "HSE06, DD-r²SCAN, HISS and r²SCAN"}, "the_lower_barrier_on_the_curves_is": {"the electron's": "HSE06, DD-r²SCAN, HISS and r²SCAN"}, "the_electron's_capture_is": {"inverted": "HSE06, DD-r²SCAN and HISS", "not inverted": "r²SCAN"}, "the_hole's_capture_is": {"inverted": "HSE06, DD-r²SCAN, HISS and r²SCAN"}, "range_of_λ_among_the_hybrids_as_percent_of_its_mean": 7}, "atoms_in_HSE06": {"orbital_that_takes_the_carrier": "By Löwdin's projections at x = 0.5 and one k-point, which can make like atoms differ, it has 34% on Zr1 (mostly d), 14% on Al1 (mostly p), 13% on Al2 (mostly p) and 5% on Al3 (mostly p), and 2% on the half of the atoms that is furthest from the defect.", "bonds_and_near_distances_that_change_most_Å_from_-1_to_-2": ["Al3–Al2 3.049 → 2.914", "Al1–Al3 3.018 → 2.915", "Al2–Zr1 2.850 → 2.778", "Al1–N5 1.926 → 1.975", "Al2–N7 1.933 → 1.981", "N4–Al2 1.925 → 1.971", "Al4–N8 1.975 → 2.018", "Al1–N6 1.938 → 1.979", "N1–Zr1 2.115 → 2.155"], "shortest_distances_between_a_vacancy's_neighbours_Å": ["Al–Zr 2.75 → 2.70 (3.07 in the perfect crystal)", "Al–Zr 2.85 → 2.78 (3.11 in the perfect crystal)", "Al–Zr 2.85 → 2.78 (3.11 in the perfect crystal)", "Al–Al 2.95 → 2.98 (3.11 in the perfect crystal)", "Al–Al 3.02 → 2.91 (3.07 in the perfect crystal)", "Al–Al 3.05 → 2.91 (3.07 in the perfect crystal)"], "columns": "atom | place at x = 0, in Å from the defect's middle | move to x = 1, in Å | moments at x = 0 and 1, in μB | Bader charges likewise", "nearest_atoms": ["Zr1 | 0.69 0.40 0.18 | 0.00 0.00 0.03 | 0.37 0.00 | 1.43 1.27", "Al1 | -0.68 -2.09 0.44 | 0.08 0.03 -0.03 | 0.11 0.00 | 1.74 1.53", "Al2 | -2.15 0.46 0.46 | 0.07 0.05 -0.05 | 0.11 0.00 | 1.68 1.52", "Al3 | -0.68 -0.41 -2.06 | -0.01 0.01 0.09 | 0.06 0.00 | 1.62 1.54", "N1 | 0.84 2.46 -0.24 | 0.00 0.03 0.00 | 0.02 0.00 | -2.33 -2.37", "N2 | 2.56 -0.50 -0.24 | 0.03 -0.01 0.00 | 0.02 0.00 | -2.34 -2.37", "N3 | 0.88 0.51 2.39 | 0.01 0.01 0.03 | 0.00 0.00 | -2.38 -2.39", "Al4 | -0.70 -0.40 2.81 | 0.00 -0.01 -0.06 | 0.01 0.00 | 2.47 2.46", "N4 | -3.76 -0.39 -0.17 | 0.02 0.01 0.00 | 0.00 0.00 | -2.49 -2.49", "N5 | -2.22 -3.07 -0.18 | 0.02 0.01 0.00 | 0.00 0.00 | -2.49 -2.49", "N6 | -0.69 -2.26 2.37 | 0.01 -0.02 0.01 | 0.01 0.00 | -2.51 -2.52", "N7 | -2.31 0.53 2.39 | -0.01 0.01 0.00 | 0.01 0.00 | -2.52 -2.52", "N8 | -0.70 -0.41 4.78 | 0.00 0.00 -0.01 | 0.00 0.00 | -2.48 -2.48"]}, "curves_in_HSE06": {"columns": "x | Q in u½Å | the cell's energy in eV above its own minimum, of Zr_Al–v_N(-1) | of Zr_Al–v_N(-2). Brackets mark a point that the curve leaves out, as one charge's electrons are changing their state there or before it, and a dash one that wasn't obtained.", "points": ["-2.49 | -3.09 | 2.579 | (4.560)", "-1.80 | -2.24 | 1.390 | 3.142", "-1.17 | -1.45 | 0.594 | 1.960", "-0.56 | -0.69 | 0.138 | 1.044", "0.00 | 0.00 | 0.000 | 0.439", "0.25 | 0.31 | 0.028 | 0.249", "0.50 | 0.62 | 0.113 | 0.112", "0.75 | 0.93 | 0.254 | 0.028", "1.00 | 1.24 | 0.453 | 0.000", "1.56 | 1.94 | (1.035) | 0.143", "2.14 | 2.66 | – | 0.604", "2.73 | 3.39 | – | 1.403", "3.35 | 4.16 | – | 2.602"]}, "host_crystal": {"primitive_cell_Å": ["3.1071 0.0000 0.0000", "-1.5536 2.6908 0.0000", "0.0000 0.0000 4.9789"], "supercell_matrix": [[-4, 0, 0], [1, -2, 2], [2, 5, 0]], "nearest_image_Å": 12.4, "means_over_directions_in_r²SCAN": {"optical_permittivity": 4.24, "static_permittivity": 8.23, "mean_longitudinal_optical_phonon_meV": 113}, "masses_of_one_band_and_valley_in_HSE06": {"electron": {"density_of_states": 0.3, "harmonic_mean": 0.3}, "hole": {"density_of_states": 1.6, "harmonic_mean": 0.64}}}, "run_times": ["HSE06 relaxation and search for lower electronic states in our DFT code, 3 runs (159 atoms): 26 to 34 s each on one H100.", "HSE06 in our DFT code: both charges' relaxations, the points of both curves, and the searches for lower electronic states (159 atoms): 157 s on one H100.", "HSE06 relaxation of the perfect supercell, and band edges in the primitive cell, in our DFT code (160 atoms): 16 s on one H200.", "HSE06 electron–phonon couplings with the band edges in our DFT code (159 atoms): 96 s on one H100.", "DD-r²SCAN in our DFT code: both charges' relaxations, the points of both curves, and the searches for lower electronic states (159 atoms): 183 s on one H100.", "DD-r²SCAN relaxation of the perfect supercell, and band edges in the primitive cell, in our DFT code (160 atoms): 17 s on one H200.", "HISS in our DFT code: both charges' relaxations, the points of both curves, and the searches for lower electronic states (159 atoms): 249 s on one H100.", "HISS relaxation of the perfect supercell, and band edges in the primitive cell, in our DFT code (160 atoms): 34 s on one H200.", "r²SCAN in our DFT code: both charges' relaxations, the points of both curves, and the searches for lower electronic states (159 atoms): 668 s on 32 vCPUs (AMD EPYC 9755).", "r²SCAN relaxation of the perfect supercell, and band edges in the primitive cell, in our DFT code (160 atoms): 12 s on one H200."]}